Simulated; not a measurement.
{"formula": "FeCl2", "space_group": "R-3m", "property": "a calculation that gave no result", "of": "the electronic and static permittivities, Born charges and optical vibrations at Γ", "method": {"name": "the dielectric response, starting from the crystal as relaxed in r²SCAN", "program": "our DFT code", "in_general": "Perturbation theory gives the electronic permittivity and, except in most magnets, the Born charges. Where it can't take the ground state's functional, another stands in. Harmonic vibrations give the ions' part. Against measurements, r²SCAN's electronic permittivity was typically 5% off (HSE06's 2%), at worst 31% high or 66% low, and the top frequency 3%. Across 120 crystals, r²SCAN's static permittivity was typically 4% off below 20, and 21% above. Our DFT code gives the electrons' response and force constants. A repeat uses VASP. Our own scripts take slopes where runs give only forces or Berry phases, impose symmetry and sum rules, find the modes, and apply Gonze and Lee's formulas."}, "notes": ["Its times may leave out other runs that it had begun."], "structure": {"cell": {"a": 3.571, "c": 18.243}, "sites": [["Fe", "3a", 0, 0, 0], ["Cl", "6c", 0, 0, 0.2582]], "relaxed_in": "r²SCAN", "starting_structure": "a calculated one from the Materials Project"}, "notes_on_the_results": {"notes": ["The electrons settled in another state."]}, "run_times": {"this_calculation": ["Our DFT code, r²SCAN single point with Berry-phase polarisation (12 atoms, 6×6×6 k-mesh, spin-polarised): 47 s on 16 vCPUs (AMD EPYC)."]}}